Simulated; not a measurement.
{"formula": "ErVO4", "space_group": "I4_1/amd", "property": "Seebeck coefficient against doping and temperature", "of": {"carriers": "electrons"}, "method": {"name": "Boltzmann equation at a constant relaxation time, on r²SCAN's bands with spin–orbit coupling", "program": "VASP 6.6.1 and BoltzTraP2 26.3.1", "known_error": "In our only tests with gaps over 1 eV in r²SCAN, on three oxides and TiCoSb, whose gaps reach 2.2 eV, it fell short of all 14 measured coefficients, typically by a third."}, "notes": ["The bands are VASP's, with its own PAW files, since our DFT code can't give spin–orbit coupling with the PAW files that we made to hold 4f in the core. So their gap without the coupling can differ from the ground state's.", "BoltzTraP2 interpolated the bands from 112 k-points that symmetry leaves distinct, and misses further points near the edges by about 1 meV.", "Each mass is that of one parabolic band with as many electrons and the same conductivity or Seebeck coefficient.", "The values without an axis are for grains of all orientations side by side.", "While one sign of carrier conducts, the coefficient depends on how the relaxation time changes with energy, and not on its length. The second set of values has scattering in proportion to the density of states, which in doped crystals missed measurements by more, nearly always falling short, and sometimes had the wrong sign.", "The highest power factor is sought among the dopings of 10¹⁷ to 10²¹ per cm³ that give the coefficient the carriers' own sign, and leave the Fermi level within 0.5 eV of the gap.", "Doping only moves the Fermi level in the static crystal's bands, which is crude at 10²¹ per cm³. Phonon drag and polarons are left out, and whether the crystal can be so doped or so heated isn't calculated.", "The remaining notes are on the crystal's structure and ground state.", "Er is calculated as trivalent, with its 4f electrons held in the core, so their moment and levels are left out. Its PAW file is pslibrary's, regenerated with an added f projector that was set by agreement with VASP.", "The gap in r²SCAN is usually too narrow, but the 4f levels that are left out, above all Pr's and Tb's, can really lie inside a wide gap, and make the real one narrower still."], "structure": {"origin_choice": 2, "cell": {"a": 7.06, "c": 6.233}, "sites": [["Er", "4a", 0, 0.75, 0.125], ["V", "4b", 0, 0.25, 0.375], ["O", "16h", 0, 0.0646, 0.1996]], "relaxed_in": "r²SCAN", "starting_structure": "a measured one from the Crystallography Open Database"}, "values": {"net_doping_per_cm3": [1e+18, 1e+19, 1e+20, 1e+21], "seebeck_coefficient_microvolt_per_K": {"300 K": [-517, -321, -141, -38], "600 K": [-608, -411, -220, -74], "900 K": [-663, -465, -271, -105]}, "seebeck_coefficient_with_scattering_by_density_of_states_microvolt_per_K": {"300 K": [-464, -270, -102, -15], "600 K": [-554, -357, -170, -34], "900 K": [-606, -408, -215, -53]}, "seebeck_coefficient_by_axis_microvolt_per_K": {"a": {"300 K": [-517, -321, -142, -39], "600 K": [-609, -412, -221, -75], "900 K": [-664, -466, -272, -105]}, "c": {"300 K": [-517, -320, -140, -37], "600 K": [-607, -410, -219, -72], "900 K": [-661, -463, -269, -104]}}, "conductivity_over_relaxation_time_1e18_per_ohm_m_s": {"300 K": [0.023, 0.23, 2.2, 18], "600 K": [0.021, 0.21, 2.1, 18], "900 K": [0.02, 0.2, 1.9, 16]}, "conductivity_over_relaxation_time_by_axis_1e18_per_ohm_m_s": {"a": {"300 K": [0.02, 0.2, 2.0, 16], "600 K": [0.019, 0.19, 1.9, 16], "900 K": [0.018, 0.18, 1.7, 15]}, "c": {"300 K": [0.028, 0.28, 2.7, 22], "600 K": [0.026, 0.26, 2.5, 21], "900 K": [0.024, 0.24, 2.3, 19]}}, "fermi_level_above_the_conduction_band_bottom_eV": {"300 K": [-0.09, -0.03, 0.05, 0.27], "600 K": [-0.24, -0.12, 0.02, 0.26], "900 K": [-0.41, -0.23, -0.04, 0.23]}, "conductivity_mass_in_electron_masses": {"300 K": [1.2, 1.2, 1.3, 1.5], "600 K": [1.3, 1.3, 1.3, 1.6], "900 K": [1.4, 1.4, 1.5, 1.7]}, "seebeck_mass_in_electron_masses": {"300 K": [1.2, 1.2, 1.2, 1.3], "600 K": [1.2, 1.2, 1.2, 1.3], "900 K": [1.2, 1.2, 1.2, 1.3]}, "highest_power_factor_over_relaxation_time_1e10_W_per_m_K2_s": {"300 K": 4.4, "600 K": 12, "900 K": 20}, "doping_at_that_power_factor_per_cm3": {"300 K": 1e+20, "600 K": 3e+20, "900 K": 5e+20}, "seebeck_coefficient_at_that_power_factor_microvolt_per_K": {"300 K": -136, "600 K": -139, "900 K": -151}, "gap_of_these_bands_eV": 3.32}, "ground_state": {"method": "r²SCAN", "program": "our DFT code", "energy_above_hull_meV_per_atom": 0, "magnetic_order_without_4f_moments": "none"}, "notes_on_the_results": {"notes": ["The bands have a gap of 3.32 eV, against a gap of 3.32 eV without spin–orbit coupling. The 4f electrons of Er are held in the core. That leaves out their moments, which would scatter the carriers, and their levels, which may lie in the gap and trap them.", "Within 0.3 eV of their bottom, the conduction bands have minima at Γ (one valley)."]}, "run_times": {"this_property": ["VASP, r²SCAN single point, 2 runs (12 atoms): 41 s (3×3×3 k-mesh, light settings) and 1.9 min (5×5×5 k-mesh) on 4 vCPUs (AMD EPYC).", "VASP, r²SCAN single point with band energies (12 atoms, 4×4×4 k-mesh, bands at 79 k-points): 6.7 min on 4 vCPUs (AMD EPYC).", "VASP, r²SCAN+SOC single point with band energies, 2 runs (12 atoms, 4×4×4 k-mesh): 14 min (bands at 36 k-points) and 15 min (bands at 104 k-points) on 16 vCPUs (Intel Xeon).", "BoltzTraP2, band interpolation and Boltzmann transport (12 atoms, 24 bands, 112 irreducible k-points): 6 s on 4 vCPUs (AMD EPYC).", "BoltzTraP2, band interpolation and search for valleys (12 atoms, 24 bands, 112 irreducible k-points): 2 s on 4 vCPUs (AMD EPYC).", "Together these used 8.3 vCPU-hours."]}}